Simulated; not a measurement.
{"series": "Wet etching of Si(OH)₃–NH₂, with 2 further water molecules", "what_changes": "the etchant", "about": "These values are gathered from the members' own records, and the series may have further members that aren't given here. A pair of members is compared in the methods that have both. The methods disagree on it if two put it in opposite orders, each by more than any stated margin, and it's otherwise too close to tell if one is within that margin. Signs are counted likewise. A percentage is null where the mean size is within the margin. Agreement between methods doesn't show that they're right.", "quantities": [{"quantity": "the free-energy barrier at 25 °C, in kJ/mol, as the largest rise from the separate reactants, their complex or an intermediate", "methods_and_checks": ["Each cluster is a free molecule, whose name gives the bond that breaks after a dash, or as atoms 1 and 2 of its SMILES, and one step's rate isn't a film's etch rate. The functionals' values are def2-TZVPD single points by PySCF 2.15.1, in SMD water unless another continuum is named, on B3LYP-D4's structures, which a learned potential proposed, and with B3LYP-D4's vibrations. Any CCSD(T) is Psi4 1.11's DLPNO, with MP2's correction to the basis limit and ωB97M-V's solvation. The separate reactants are the cluster alone, and the etchant with its waters, each at 1 mol/L but for water, which is pure. Every method's barrier is along the path whose top is the lowest found by ωB97M-V, though it may start from a minimum beside that path, and every method's highest free energy is on that same path, which needn't be the lowest by the other methods. These calculations missed their check against measurements. ωB97M-V's barriers are 13 kJ/mol (17%) off on average for molecules in water, and order 49 of 53 clearly different pairs rightly, but its differences are about as far off as the measured ones are large. Against films' etch rates it's 27 kJ/mol (30%) off for Si, Ge and their compounds, and 44 (54%) too low for metals' oxides. It orders only 24 of 35 clear pairs of films rightly, and wrongly makes nitride faster than silica in dilute HF, and Ge slower than Si in H₂O₂.", {"for": ["OH⁻", "H₃O⁺ (hydrolysis)"], "about": "Water's own path also runs in such a bath, so a barrier above water's doesn't mean that this etchant slows the step."}], "members": [{"member": "water", "note": "Associative.", "ωB97M-V": 60.3, "PBE0-D3(BJ)": 50.0, "r²SCAN-D4": 38.3, "LC-ωPBE-D3(BJ)": 54.8, "CCSD(T)": 68.1, "ωB97M-V in C-PCM": 63.8}, {"member": "OH⁻", "note": "Associative.", "ωB97M-V": 44.3, "PBE0-D3(BJ)": 51.2, "r²SCAN-D4": 46.0, "LC-ωPBE-D3(BJ)": 45.9, "CCSD(T)": 48.2, "ωB97M-V in C-PCM": 36.4}, {"member": "H₃O⁺ (hydrolysis)", "note": "Associative.", "ωB97M-V": 32.2, "PBE0-D3(BJ)": 30.2, "r²SCAN-D4": 26.8, "LC-ωPBE-D3(BJ)": 36.6, "CCSD(T)": 37.3, "ωB97M-V in C-PCM": 35.6}, {"member": "HF", "note": "Associative.", "ωB97M-V": 21.9, "PBE0-D3(BJ)": 23.8, "r²SCAN-D4": 23.3, "LC-ωPBE-D3(BJ)": 26.7, "CCSD(T)": 26.9, "ωB97M-V in C-PCM": 23.1}, {"member": "F⁻", "note": "Associative.", "ωB97M-V": 33.9, "PBE0-D3(BJ)": 38.4, "r²SCAN-D4": 35.4, "LC-ωPBE-D3(BJ)": 41.6, "CCSD(T)": 37.2, "ωB97M-V in C-PCM": 35.8}, {"member": "HF₂⁻", "note": "Associative.", "ωB97M-V": 48.8, "PBE0-D3(BJ)": 48.4, "r²SCAN-D4": 35.1, "LC-ωPBE-D3(BJ)": 52.2, "CCSD(T)": 58.0, "ωB97M-V in C-PCM": 54.1}, {"member": "H₃PO₄", "note": "Associative.", "ωB97M-V": 29.2, "PBE0-D3(BJ)": 27.2, "r²SCAN-D4": 27.1, "LC-ωPBE-D3(BJ)": 31.6, "ωB97M-V in C-PCM": 25.1}], "agreement": {"margin": 4.0, "all methods": {"on_each_member's_sign": {"agree": 7, "disagree": 0}, "on_each_pair's_order": {"agree": 10, "disagree": 2, "too_close_to_tell": 9}}, "PBE0-D3(BJ) against ωB97M-V": {"on_each_member's_sign": {"agree": 7, "disagree": 0}, "on_each_pair's_order": {"agree": 15, "disagree": 0, "too_close_to_tell": 6}, "mean_difference": -0.2, "mean_absolute_difference_as_percent_of_the_mean_size": 10.3, "mean_absolute_difference_in_changes_between_members_as_percent_of_their_mean_size": 41.1}, "r²SCAN-D4 against ωB97M-V": {"on_each_member's_sign": {"agree": 7, "disagree": 0}, "on_each_pair's_order": {"agree": 12, "disagree": 2, "too_close_to_tell": 7}, "mean_difference": -5.51, "mean_absolute_difference_as_percent_of_the_mean_size": 17.7, "mean_absolute_difference_in_changes_between_members_as_percent_of_their_mean_size": 65.0}, "LC-ωPBE-D3(BJ) against ωB97M-V": {"on_each_member's_sign": {"agree": 7, "disagree": 0}, "on_each_pair's_order": {"agree": 18, "disagree": 0, "too_close_to_tell": 3}, "mean_difference": 2.69, "mean_absolute_difference_as_percent_of_the_mean_size": 11.0, "mean_absolute_difference_in_changes_between_members_as_percent_of_their_mean_size": 28.8}, "ωB97M-V in C-PCM against ωB97M-V": {"on_each_member's_sign": {"agree": 7, "disagree": 0}, "on_each_pair's_order": {"agree": 16, "disagree": 0, "too_close_to_tell": 5}, "mean_difference": 0.471, "mean_absolute_difference_as_percent_of_the_mean_size": 10.1, "mean_absolute_difference_in_changes_between_members_as_percent_of_their_mean_size": 34.2}, "CCSD(T) against ωB97M-V": {"on_each_member's_sign": {"agree": 6, "disagree": 0}, "on_each_pair's_order": {"agree": 14, "disagree": 0, "too_close_to_tell": 1}, "mean_difference": 5.72, "mean_absolute_difference_as_percent_of_the_mean_size": 14.2, "mean_absolute_difference_in_changes_between_members_as_percent_of_their_mean_size": 16.4}}}, {"quantity": "the path's highest free energy above the separate reactants at 25 °C, in kJ/mol", "methods_and_checks": ["Each cluster is a free molecule, whose name gives the bond that breaks after a dash, or as atoms 1 and 2 of its SMILES, and one step's rate isn't a film's etch rate. The functionals' values are def2-TZVPD single points by PySCF 2.15.1, in SMD water unless another continuum is named, on B3LYP-D4's structures, which a learned potential proposed, and with B3LYP-D4's vibrations. Any CCSD(T) is Psi4 1.11's DLPNO, with MP2's correction to the basis limit and ωB97M-V's solvation. The separate reactants are the cluster alone, and the etchant with its waters, each at 1 mol/L but for water, which is pure. Every method's barrier is along the path whose top is the lowest found by ωB97M-V, though it may start from a minimum beside that path, and every method's highest free energy is on that same path, which needn't be the lowest by the other methods. These calculations missed their check against measurements. ωB97M-V's barriers are 13 kJ/mol (17%) off on average for molecules in water, and order 49 of 53 clearly different pairs rightly, but its differences are about as far off as the measured ones are large. Against films' etch rates it's 27 kJ/mol (30%) off for Si, Ge and their compounds, and 44 (54%) too low for metals' oxides. It orders only 24 of 35 clear pairs of films rightly, and wrongly makes nitride faster than silica in dilute HF, and Ge slower than Si in H₂O₂.", {"for": ["OH⁻", "H₃O⁺ (hydrolysis)"], "about": "Water's own path also runs in such a bath, so a barrier above water's doesn't mean that this etchant slows the step."}], "members": [{"member": "water", "ωB97M-V": 60.3, "PBE0-D3(BJ)": 50.0, "r²SCAN-D4": 38.0, "LC-ωPBE-D3(BJ)": 54.8, "CCSD(T)": 68.1, "ωB97M-V in C-PCM": 63.8}, {"member": "OH⁻", "ωB97M-V": 38.8, "PBE0-D3(BJ)": 42.1, "r²SCAN-D4": 34.7, "LC-ωPBE-D3(BJ)": 45.6, "CCSD(T)": 41.4, "ωB97M-V in C-PCM": 27.9}, {"member": "H₃O⁺ (hydrolysis)", "ωB97M-V": 4.9, "PBE0-D3(BJ)": 5.0, "r²SCAN-D4": -0.7, "LC-ωPBE-D3(BJ)": 9.9, "CCSD(T)": 7.3, "ωB97M-V in C-PCM": -1.2}, {"member": "HF", "ωB97M-V": 18.8, "PBE0-D3(BJ)": 17.9, "r²SCAN-D4": 6.1, "LC-ωPBE-D3(BJ)": 21.2, "CCSD(T)": 26.9, "ωB97M-V in C-PCM": 21.9}, {"member": "F⁻", "ωB97M-V": 33.9, "PBE0-D3(BJ)": 37.8, "r²SCAN-D4": 30.3, "LC-ωPBE-D3(BJ)": 41.6, "CCSD(T)": 37.2, "ωB97M-V in C-PCM": 35.8}, {"member": "HF₂⁻", "ωB97M-V": 48.8, "PBE0-D3(BJ)": 48.4, "r²SCAN-D4": 35.1, "LC-ωPBE-D3(BJ)": 52.2, "CCSD(T)": 58.0, "ωB97M-V in C-PCM": 54.1}, {"member": "H₃PO₄", "ωB97M-V": 1.0, "PBE0-D3(BJ)": -2.9, "r²SCAN-D4": -9.5, "LC-ωPBE-D3(BJ)": 2.2, "ωB97M-V in C-PCM": 0.2}], "agreement": {"margin": 4.0, "all methods": {"on_each_member's_sign": {"agree": 5, "disagree": 0, "too_close_to_tell": 2}, "on_each_pair's_order": {"agree": 16, "disagree": 1, "too_close_to_tell": 4}}, "PBE0-D3(BJ) against ωB97M-V": {"on_each_member's_sign": {"agree": 6, "disagree": 0, "too_close_to_tell": 1}, "on_each_pair's_order": {"agree": 19, "disagree": 0, "too_close_to_tell": 2}, "mean_difference": -1.17, "mean_absolute_difference_as_percent_of_the_mean_size": 11.0, "mean_absolute_difference_in_changes_between_members_as_percent_of_their_mean_size": 20.3}, "r²SCAN-D4 against ωB97M-V": {"on_each_member's_sign": {"agree": 5, "disagree": 0, "too_close_to_tell": 2}, "on_each_pair's_order": {"agree": 17, "disagree": 0, "too_close_to_tell": 4}, "mean_difference": -10.4, "mean_absolute_difference_as_percent_of_the_mean_size": 35.1, "mean_absolute_difference_in_changes_between_members_as_percent_of_their_mean_size": 28.8}, "LC-ωPBE-D3(BJ) against ωB97M-V": {"on_each_member's_sign": {"agree": 6, "disagree": 0, "too_close_to_tell": 1}, "on_each_pair's_order": {"agree": 18, "disagree": 0, "too_close_to_tell": 3}, "mean_difference": 3.0, "mean_absolute_difference_as_percent_of_the_mean_size": 15.5, "mean_absolute_difference_in_changes_between_members_as_percent_of_their_mean_size": 18.7}, "ωB97M-V in C-PCM against ωB97M-V": {"on_each_member's_sign": {"agree": 5, "disagree": 0, "too_close_to_tell": 2}, "on_each_pair's_order": {"agree": 19, "disagree": 1, "too_close_to_tell": 1}, "mean_difference": -0.571, "mean_absolute_difference_as_percent_of_the_mean_size": 15.3, "mean_absolute_difference_in_changes_between_members_as_percent_of_their_mean_size": 25.1}, "CCSD(T) against ωB97M-V": {"on_each_member's_sign": {"agree": 6, "disagree": 0}, "on_each_pair's_order": {"agree": 15, "disagree": 0}, "mean_difference": 5.57, "mean_absolute_difference_as_percent_of_the_mean_size": 16.3, "mean_absolute_difference_in_changes_between_members_as_percent_of_their_mean_size": 14.8}}}, {"quantity": "the free energy of the whole reaction with the neutral reagent, between separate molecules with no explicit water at 25 °C, in kJ/mol", "methods_and_checks": ["Each cluster is a free molecule, whose name gives the bond that breaks after a dash, or as atoms 1 and 2 of its SMILES, and one step's rate isn't a film's etch rate. The functionals' values are def2-TZVPD single points by PySCF 2.15.1, in SMD water unless another continuum is named, on B3LYP-D4's structures, which a learned potential proposed, and with B3LYP-D4's vibrations. Any CCSD(T) is Psi4 1.11's DLPNO, with MP2's correction to the basis limit and ωB97M-V's solvation. The separate reactants are the cluster alone, and the etchant with its waters, each at 1 mol/L but for water, which is pure.", "Against eight measured equilibria, ωB97M-V's net reactions are 28 kJ/mol (109%) too favourable for the four in which HF replaces a borate's OH, and 6 (47%) off on average for the rest.", {"for": ["HF"], "about": "Against the NBS tables (Wagman et al., J. Phys. Chem. Ref. Data 11, Suppl. 2, 1982), ωB97M-V in SMD hydrates a lone HF 14 kJ/mol (43%) too weakly, and a water 4 kJ/mol (16%) too strongly, which by itself makes the side with HF too high."}], "members": [{"member": "water", "ωB97M-V": -44.4, "PBE0-D3(BJ)": -42.2, "r²SCAN-D4": -47.3, "LC-ωPBE-D3(BJ)": -41.1, "CCSD(T)": -44.9, "ωB97M-V in C-PCM": -50.0}, {"member": "HF", "ωB97M-V": -78.5, "PBE0-D3(BJ)": -75.1, "r²SCAN-D4": -83.5, "LC-ωPBE-D3(BJ)": -74.2, "CCSD(T)": -80.0, "ωB97M-V in C-PCM": -81.8}, {"member": "H₃PO₄", "ωB97M-V": -37.0, "PBE0-D3(BJ)": -35.3, "r²SCAN-D4": -38.9, "LC-ωPBE-D3(BJ)": -35.6, "CCSD(T)": -39.1, "ωB97M-V in C-PCM": -44.4}], "agreement": {"margin": 4.0, "all methods": {"on_each_member's_sign": {"agree": 3, "disagree": 0}, "on_each_pair's_order": {"agree": 3, "disagree": 0}}, "PBE0-D3(BJ) against ωB97M-V": {"on_each_member's_sign": {"agree": 3, "disagree": 0}, "on_each_pair's_order": {"agree": 3, "disagree": 0}, "mean_difference": 2.43, "mean_absolute_difference_as_percent_of_the_mean_size": 4.6, "mean_absolute_difference_in_changes_between_members_as_percent_of_their_mean_size": 4.1}, "r²SCAN-D4 against ωB97M-V": {"on_each_member's_sign": {"agree": 3, "disagree": 0}, "on_each_pair's_order": {"agree": 3, "disagree": 0}, "mean_difference": -3.27, "mean_absolute_difference_as_percent_of_the_mean_size": 6.1, "mean_absolute_difference_in_changes_between_members_as_percent_of_their_mean_size": 7.5}, "LC-ωPBE-D3(BJ) against ωB97M-V": {"on_each_member's_sign": {"agree": 3, "disagree": 0}, "on_each_pair's_order": {"agree": 3, "disagree": 0}, "mean_difference": 3.0, "mean_absolute_difference_as_percent_of_the_mean_size": 5.6, "mean_absolute_difference_in_changes_between_members_as_percent_of_their_mean_size": 7.0}, "CCSD(T) against ωB97M-V": {"on_each_member's_sign": {"agree": 3, "disagree": 0}, "on_each_pair's_order": {"agree": 3, "disagree": 0}, "mean_difference": -1.37, "mean_absolute_difference_as_percent_of_the_mean_size": 2.6, "mean_absolute_difference_in_changes_between_members_as_percent_of_their_mean_size": 3.9}, "ωB97M-V in C-PCM against ωB97M-V": {"on_each_member's_sign": {"agree": 3, "disagree": 0}, "on_each_pair's_order": {"agree": 3, "disagree": 0}, "mean_difference": -5.43, "mean_absolute_difference_as_percent_of_the_mean_size": 10.2, "mean_absolute_difference_in_changes_between_members_as_percent_of_their_mean_size": 9.9}}}]}